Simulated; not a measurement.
{"formula": "HfPd9Ag2", "space_group": "P4/mmm", "property": "optical response and colour of a metal", "method": {"name": "r²SCAN", "program": "dft", "known_error": "In our tests on 21 metals, its reflectance near 633 nm missed the measured one by 4 percentage points in the median, but by 19 to 28 in copper, TiN and AuAl₂, and in an earlier test by 38 in VN."}, "notes": ["The spectrum is that of independent particles, without local fields or spin–orbit coupling. The free electrons' damping isn't calculated, but taken as 0.1 eV. The transitions between bands are smeared by 0.1 eV, and their lifetimes, which would smooth peaks and dips, are left out.", "A reflectance is a flat surface's at normal incidence, and the colour is that of its mirror reflection in daylight. They and ε are means over polarisations. The film is free-standing and has that mean ε, and the sunlight is AM1.5G. The sphere is far smaller than the wavelength, and a value for a range is a mean over photon energy. The dip is the lowest clear local minimum from 390 to 750 nm, and its place is only rough.", "The lowest plasmon is taken as the first energy at which ε₁ rises through zero with an ε₂ under 2, or under 5 if that zero is sharp."], "values": {"unscreened_plasma_energy_of_free_electrons_eV": 4.12, "polarisation_of_plasmon_and_onset": "none, as they are those of the mean ε", "lowest_plasmon_eV": null, "interband_onset_eV": null, "reflectance_percent": {"450 nm": 59, "550 nm": 55, "633 nm": 60, "650 nm": 60}, "permittivity_at_633_nm": {"ε1": -5.8, "ε2": 20}, "dip_in_reflectance": {"wavelength_nm": 530, "reflectance_percent": 54}, "interband_ε2": {"0.5 eV": 97, "0.75 eV": 67, "1 eV": 40, "1.25 eV": 32, "1.5 eV": 26, "2 eV": 19, "3 eV": 12, "5 eV": 7.0}, "plasmonic_quality_−ε1/ε2_at_633_nm": 0.3, "colour_CIELAB": {"L*": 80, "a*": 4, "b*": -2, "C*": 4}, "sunlight_absorbed_by_an_opaque_piece_percent": 36, "daylight_through_a_10_nm_film_percent": 24, "width_of_hyperbolic_range_eV": 0.0, "absorption_of_a_small_sphere_in_water_um2_per_um3": {"400 to 700 nm": 16, "700 to 1350 nm": 4.6}, "mean_interband_ε2_from_800_to_2500_nm": 50}, "structure": {"cell": {"a": 3.982, "c": 11.81}, "sites": [["Hf", "1a", 0, 0, 0], ["Pd", "1c", 0.5, 0.5, 0], ["Pd", "2e", 0, 0.5, 0.5], ["Pd", "2h", 0.5, 0.5, 0.3317], ["Pd", "4i", 0, 0.5, 0.164], ["Ag", "2g", 0, 0, 0.335]], "relaxed_in": "r²SCAN", "starting_structure": "a calculated one from the Alexandria database"}, "ground_state": {"method": "r²SCAN", "program": "dft", "energy_above_hull_meV_per_atom": 28, "magnetic_order": "none"}, "notes_on_the_results": {"notes": ["The free electrons' plasma energy is 4.12 eV (4.1 across c and 4.2 along c). The mean ε₁ first rises through zero at 8.10 eV, but with an ε₂ of 2.1 that is too damped to count as a plasmon. With such a loss a zero counts only if its width is under a fifth of its energy, and this one's width is 5.34 eV. The mean ε has no plasmon up to 24 eV.", "The mean ε₂ of the transitions between bands is already over 1 at 0.3 eV, the lowest energy that is looked at, so no onset is given.", "The absorption of a small sphere of it in water has no strong, clear peak between 0.5 and 5 eV, but rises to 75 μm² per μm³ by 5 eV. The sphere's plasmon needs ε₁ near −3.5 and a small ε₂.", "From 7.92 eV to 8 eV, the highest that is looked at, ε₁ is negative for one polarisation and positive for another. But to count as hyperbolic it has to be larger in size than ε₂ in both, and no such range is 0.05 eV wide. Within that stretch it comes nearest at 7.99 eV, where ε is 0.06 + 2.2i across c and −0.34 + 1.9i along c."]}, "run_times": {"this_property": ["r²SCAN single point with independent-particle optics (12 atoms, 324 k-points, 162-point k-mesh for the optics, 221 bands, k·p interpolation between the k-points): 2.5 min on 4 vCPUs (Intel Xeon)."]}}